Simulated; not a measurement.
{"formula": "Co3TeO6", "space_group": "C2/c", "property": "altermagnetism and spin splitting", "method": {"name": "r²SCAN+U (U = 2.3 eV on Co)", "program": "dft", "known_error": "Its classing of a given order agreed with a second analysis for all 137 antiferromagnets in our tests, so it is as sure as the calculated order and structure."}, "notes": ["These values belong to the calculated collinear order, which may well not be the real one, and another order would have others.", "The values leave out spin–orbit coupling.", "The remaining notes are on the crystal's structure and ground state.", "In our tests on oxides, the gap in r²SCAN with a U missed measured ones by 0.5 eV on average, and was about as often too wide as too narrow.", "r²SCAN+U can choose the wrong magnetic order, or give one to a crystal that really has none."], "structure": {"cell": {"a": 14.821, "b": 8.857, "c": 10.382, "beta": 95.03}, "sites": [["Co", "4e", 0, 0.1893, 0.25], ["Co", "8f", 0.0247, 0.3456, 0.5379], ["Co", "8f", 0.1398, 0.1446, 0.7687], ["Co", "8f", 0.1637, 0.2929, 0.0544], ["Co", "8f", 0.2038, 0.1381, 0.4261], ["Te", "4a", 0, 0, 0], ["Te", "8f", 0.1617, 0.4996, 0.3006], ["O", "8f", 0.0705, 0.015, 0.1627], ["O", "8f", 0.0728, 0.1602, 0.9336], ["O", "8f", 0.0728, 0.1646, 0.4386], ["O", "8f", 0.0808, 0.486, 0.9377], ["O", "8f", 0.0936, 0.346, 0.2027], ["O", "8f", 0.1038, 0.3422, 0.6968], ["O", "8f", 0.2271, 0.338, 0.8901], ["O", "8f", 0.2372, 0.3506, 0.3955], ["O", "8f", 0.2493, 0.4733, 0.1698]], "relaxed_in": "r²SCAN+U (U = 2.3 eV on Co)", "starting_structure": "a measured one from the Crystallography Open Database"}, "values": {"is_altermagnet": false, "largest_spin_moment_within_a_sphere_μB": 2.59, "best_other_order_less_best_altermagnet_meV_per_magnetic_atom": -2.1}, "measured": ["Measured on Co3TeO6 (R3): ordered moment 2.87 μB (for Co, 1.5 K, neutron powder diffraction)."], "ground_state": {"method": "r²SCAN+U", "program": "dft", "energy_above_hull_meV_per_atom": 0, "magnetic_order": "antiferromagnetic"}, "notes_on_the_results": {"notes": ["In the calculated order, spins are opposed in all of the Co5–Co5 pairs at 2.79 Å and in none of the Co2–Co4 pairs at 2.91 Å. An element's sites are numbered as they come in the structure. The real crystal's pattern can be another.", "It isn't an altermagnet, since an inversion takes one spin's atoms to the other's, which makes the two spins' bands the same at every k-point. Of the orders that were searched, the best altermagnet lies 2.1 meV per Co higher. That compares the best order of each sort on the structure and k-points of the search's rougher runs, and so leaves out what each gains by relaxing."]}}